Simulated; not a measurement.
{"formula": "NbGa2", "space_group": "I4_1/amd", "property": "plasma frequency and Fermi velocity", "method": {"name": "r²SCAN", "program": "The DFT code and BoltzTraP2 26.3.1", "known_error": "In our tests on 28 metals, its plasma frequencies missed the measured ones by 13% in the median and were mostly too high, most of all in the magnets Fe and FeSn, at 1.7 and 2.6 times the measured."}, "notes": ["BoltzTraP2 interpolated the bands from 1872 irreducible k-points. The sums over the Fermi surface are at 300 K, without spin–orbit coupling. The plasma frequency is Drude's, unscreened. All electrons are taken to have one mean free path λ, which isn't calculated. Correlations that make electrons heavier are left out."], "caution": "The crystal's structure or ground state is in some doubt; see the notes after the results.", "values": {"plasma_frequency_eV": 2.53, "rms_fermi_velocity_1e5_m_per_s": 3.34, "resistivity_times_mean_free_path_1e-16_ohm_m2": 28.2, "lowest_plasma_frequency_eV": 1.89, "highest_plasma_frequency_eV": 2.8, "resistivity_times_mean_free_path_along_best_axis_1e-16_ohm_m2": 24.2, "resistivity_times_mean_free_path_along_worst_axis_1e-16_ohm_m2": 42.1}, "structure": {"origin_choice": 2, "cell": {"a": 3.861, "c": 25.905}, "sites": [["Nb", "8e", 0, 0.25, 0.303], ["Ga", "8e", 0, 0.25, 0.1249], ["Ga", "8e", 0, 0.25, 0.7837]], "relaxed_in": "r²SCAN", "starting_structure": "a calculated one from the Alexandria database"}, "ground_state": {"method": "r²SCAN", "program": "dft", "energy_above_hull_meV_per_atom": 39, "magnetic_order": "none"}, "notes_on_the_results": {"notes": ["The plasma frequency is 2.80 eV in the ab plane and 1.89 along c, with a root mean square of 2.53. On their own k-mesh, these sums have 0.35 states per eV and atom at the Fermi level.", "The resistivity times λ is 24.2 × 10⁻¹⁶ Ω m² in the ab plane and 42.1 along c, with a harmonic mean of 28.2.", "The remaining notes are on the crystal's structure and ground state.", "Another structure of this formula, one built by analogy with a form of TaRh₂, in space group Pnma, lies 39 meV per atom below the crystal."]}, "run_times": {"this_property": ["r²SCAN single point with band energies (12 atoms, 256 k-points, bands at 51 k-points): 13 s on 4 vCPUs (AMD EPYC).", "r²SCAN single point with band energies, 8 runs (12 atoms, 256 k-points): from 11 s (bands at 119 k-points) to 48 s (bands at 1,872 k-points) on 16 vCPUs (Intel Xeon), summing to 3.4 min.", "BoltzTraP2, band interpolation and Boltzmann transport, 5 runs (12 atoms): from 2 s (4 bands, 51 irreducible k-points) to 19 s (5 bands, 1,872 irreducible k-points) on 4 vCPUs (AMD EPYC), summing to 29 s.", "Together these used 57 vCPU-minutes."]}}